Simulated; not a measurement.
{"formula": "Dy3GaS6", "space_group": "Cmc2_1", "property": "electric field gradients and quadrupole couplings", "method": {"name": "r²SCAN", "program": "our DFT code", "known_error": "In our tests on 74 crystals, 83 quadrupole couplings of various elements lay typically 10% from the measured ones, and within 25% four times in five, though small ones can be far off."}, "notes": ["The gradients are for atoms at rest. Vzz is the tensor's principal value of largest size. A coupling is the size of eQVzz/h, for the isotope's tabulated quadrupole moment Q (Stone, IAEA, INDC(NDS)-0833, 2021). A site's number counts its element's sites in the structure's order.", "Any hyperfine field from the 4f moments of Dy is left out.", "The remaining notes are on the crystal's structure and ground state.", "Dy is calculated as trivalent, with its 4f electrons held in the core, so their moment and levels are left out. Its PAW file is pslibrary's, regenerated with an added f projector that was set by agreement with VASP.", "The gap in r²SCAN is usually too narrow, but the 4f levels that are left out, above all Pr's and Tb's, can really lie inside a wide gap, and make the real one narrower still."], "caution": "Some of these results are doubtful; see the notes after them.", "values": {"sites": {"Dy1": {"Vzz_1e21_V_per_m2": null}, "Dy2": {"Vzz_1e21_V_per_m2": null}, "Ga": {"Vzz_1e21_V_per_m2": -2.69, "asymmetry": 0.93, "Vzz_axis": "along c (towards a neighbouring S)", "isotope": "69Ga", "quadrupole_coupling_size_MHz": 11.1, "highest_NQR_line_MHz": 6.3}, "S1": {"Vzz_1e21_V_per_m2": 11.2, "asymmetry": 0.14, "isotope": "33S", "quadrupole_coupling_size_MHz": 18.7, "highest_NQR_line_MHz": 9.39}, "S2": {"Vzz_1e21_V_per_m2": 5.56, "asymmetry": 0.13, "isotope": "33S", "quadrupole_coupling_size_MHz": 9.33, "highest_NQR_line_MHz": 4.68}, "S3": {"Vzz_1e21_V_per_m2": -1.32, "asymmetry": 0.95, "isotope": "33S", "quadrupole_coupling_size_MHz": 2.21, "highest_NQR_line_MHz": 1.26}, "S4": {"Vzz_1e21_V_per_m2": 7.81, "asymmetry": 0.43, "isotope": "33S", "quadrupole_coupling_size_MHz": 13.1, "highest_NQR_line_MHz": 6.75}}}, "structure": {"cell": {"a": 10.668, "b": 13.246, "c": 6.44}, "sites": [["Dy", "4a", 0, 0.0981, 0], ["Dy", "8b", 0.1847, 0.4005, 0.0896], ["Ga", "4a", 0, 0.2992, 0.626], ["S", "4a", 0, 0.2825, 0.2764], ["S", "4a", 0, 0.4593, 0.7704], ["S", "8b", 0.1626, 0.0303, 0.2937], ["S", "8b", 0.1653, 0.2331, 0.8041]], "relaxed_in": "r²SCAN", "starting_structure": "a calculated one from the Materials Project"}, "ground_state": {"method": "r²SCAN", "program": "our DFT code", "energy_above_hull_meV_per_atom": 0, "magnetic_order_without_4f_moments": "none"}, "notes_on_the_results": {"notes": ["In 10²¹ V/m², Vzz comes out as +7.31 (asymmetry 0.94) at Dy1 and −11.8 (asymmetry 0.42) at Dy2. That isn't given as a value, since the 4f electrons are frozen as a round shell, which leaves out their own gradient.", "By Löwdin's projections, Ga's p orbital along the axis of Vzz holds 0.60 electrons, and the two across it 0.56 each on average. These counts move charge from anions to cations, so they compare only between sites with like neighbours, and to about 0.03 electron. In our tests an imbalance of under 0.2 electron followed the gradient poorly.", "Where the asymmetry is near 1, Vzz's sign and axis say little."]}, "run_times": {"this_property": ["Our DFT code, r²SCAN single point with electric field gradients (20 atoms, 90 k-points): 32 s on 4 vCPUs (AMD EPYC).", "Our DFT code, r²SCAN single point (20 atoms, 90 k-points): 44 s on 4 vCPUs (AMD EPYC).", "Together these used 5.1 vCPU-minutes."]}}